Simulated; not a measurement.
{"formula": "CaMg5Zn2", "space_group": "Immm", "property": "relaxed structure and formation energy", "method": {"name": "r²SCAN", "program": "dft", "known_error": "On alloys and other crystals with few anions or none in our tests, it missed measured formation enthalpies by 0.05 eV per atom and volumes by 1.5% on average. Its competing phases and elements may have used any of our builds. Put on one zero, their energies agreed within 0.13 meV per atom in nine of ten, but about one magnetic run in fifty ended in another state."}, "notes": ["The hull is built from a list of measured and predicted phases of these elements, in the same method. Most of those were relaxed by a learned potential and then loosely by DFT, which in a few left the potential's cell as it was.", "The states at the Fermi level are averaged over about 0.1 eV.", "A label such as Mg1 counts that element's sites, in the structure's order.", "The formation energy is relative to fcc Ca, hcp Mg and hcp Zn."], "values": {"formation_energy_eV_per_atom": -0.11, "energy_above_hull_meV_per_atom": 13, "cohesive_energy_eV_per_atom": 1.81, "band_gap_eV": 0.0, "states_at_fermi_level_per_eV_per_atom": 0.38, "unenhanced_sommerfeld_coefficient_mJ_per_K2_per_mol_of_atoms": 0.9, "density_g_per_cm3": 2.72, "volume_Å3_per_atom": 22.34, "magnetic_order": "none", "dimensions_of_bonding": 3, "is_polar": false, "nearest_neighbours_Å": {"Mg–Zn": 2.77, "Ca–Zn": 3.21}, "neighbours": {"Ca": "4 Zn at 3.21 Å, 8 Mg at 3.61 Å and 2 Ca at 3.79 Å", "Mg1": "2 Zn at 2.90 Å and 8 Mg at 3.02 Å", "Mg2": "3 Zn (1 at 2.77 and 2 at 2.84 Å), 6 Mg at 3.02 to 3.40 Å and 2 Ca at 3.61 Å", "Zn": "7 Mg (2 at 2.77, 4 at 2.84 and 1 at 2.90 Å) and 2 Ca at 3.21 Å"}, "shortest_distances_of_other_pairs_Å": {"Zn–Zn": 3.79}, "lowest_mixture_of_other_formulas": [{"formula": "Mg", "share_of_atoms": 0.406}, {"formula": "CaMg2Zn", "space_group": "Cmcm", "share_of_atoms": 0.375, "formation_energy_eV_per_atom": -0.175, "structure_is_from": "OQMD"}, {"formula": "CaMgZn5", "space_group": "Pnma", "share_of_atoms": 0.219, "formation_energy_eV_per_atom": -0.263, "structure_is_from": "Alexandria"}], "energy_above_that_mixture_meV_per_atom": 13}, "structure": {"cell": {"a": 3.789, "b": 8.598, "c": 10.971}, "sites": [["Ca", "2a", 0, 0, 0], ["Mg", "2d", 0.5, 0, 0.5], ["Mg", "8l", 0, 0.1975, 0.3509], ["Zn", "4j", 0.5, 0, 0.2358]], "relaxed_in": "r²SCAN", "before_relaxation": {"source": "a calculated one from the Alexandria database", "space_group": "Immm", "cell": {"a": 4.266, "b": 8.406, "c": 10.346}, "sites": [["Ca", "2a", 0, 0, 0], ["Mg", "2d", 0.5, 0, 0.5], ["Mg", "8l", 0, 0.186, 0.3425], ["Zn", "4j", 0.5, 0, 0.2319]]}}, "notes_on_the_results": {"notes": ["DFT reaches this structure both by itself and after a learned potential has taken the relaxation's first steps. No distortion of lower symmetry was looked for, except any that an order of spins or orbitals brings, so the crystal may be unstable against one.", "Another structure of this formula, one from Alexandria in space group Immm too, with much the same sites but 2% larger in volume, lies 7 meV per atom above the crystal.", "No moments survive from a start with parallel spins."]}, "run_times": {"relaxation_and_ground_state": ["The learned potential PET-MAD, first guess at the structure, which DFT may not use (8 atoms): 12 s on 4 vCPUs (Intel Xeon).", "r²SCAN single point, 5 runs (8 atoms): from 10 s (72 k-points, spin-polarised) to 21 s (288 k-points, spin-polarised, light settings) on 4 vCPUs (AMD EPYC), summing to 70 s.", "r²SCAN relaxation, 2 runs (8 atoms): 13 s (288 k-points, 10 steps) and 18 s (540 k-points, 8 steps) on 16 vCPUs (AMD EPYC).", "r²SCAN relaxation (8 atoms, 80 k-points, 5 steps): 12 s on 4 vCPUs (AMD EPYC).", "r²SCAN single point with band energies (8 atoms, 288 k-points, bands at 210 k-points): 11 s on 16 vCPUs (AMD EPYC).", "Together these used 17 vCPU-minutes."]}}